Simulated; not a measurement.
{"formula": "Ag", "space_group": "P6_3/mmc", "property": "plasma frequency and Fermi velocity", "method": {"name": "r²SCAN", "program": "The DFT code and BoltzTraP2 26.3.1", "known_error": "In our tests on 28 metals, its plasma frequencies missed the measured ones by 13% in the median and were mostly too high, most of all in the magnets Fe and FeSn, at 1.7 and 2.6 times the measured."}, "notes": ["BoltzTraP2 interpolated the bands from 448 irreducible k-points. The sums over the Fermi surface are at 300 K, without spin–orbit coupling. The plasma frequency is Drude's, unscreened. All electrons are taken to have one mean free path λ, which isn't calculated. Correlations that make electrons heavier are left out."], "values": {"plasma_frequency_eV": 9.31, "rms_fermi_velocity_1e5_m_per_s": 14.7, "resistivity_times_mean_free_path_1e-16_ohm_m2": 8.42, "lowest_plasma_frequency_eV": 9.26, "highest_plasma_frequency_eV": 9.39, "resistivity_times_mean_free_path_along_best_axis_1e-16_ohm_m2": 8.28, "resistivity_times_mean_free_path_along_worst_axis_1e-16_ohm_m2": 8.72}, "measured": ["Measured on Ag (Fm-3m): plasma energy 9.2 eV (optical constants).", "Measured on Ag (Fm-3m): plasma energy 9.2 eV (Drude plasma energy).", "Measured on Ag (Fm-3m): plasma energy 9 eV."], "structure": {"cell": {"a": 2.898, "c": 4.764}, "sites": [["Ag", "2c", "1/3", "2/3", 0.25]], "relaxed_in": "r²SCAN", "starting_structure": "a measured one from the Crystallography Open Database"}, "ground_state": {"method": "r²SCAN", "program": "dft", "energy_above_hull_meV_per_atom": 4, "magnetic_order": "none"}, "notes_on_the_results": {"notes": ["The plasma frequency is 9.26 eV in the ab plane and 9.39 along c, with a root mean square of 9.31.", "The resistivity times λ is 8.28 × 10⁻¹⁶ Ω m² in the ab plane and 8.72 along c, with a harmonic mean of 8.42.", "The remaining notes are on the crystal's structure and ground state.", "r²SCAN puts another form of this element lower, and its energy above the hull is measured from that."]}, "run_times": {"this_property": ["r²SCAN single point with band energies, 3 runs (2 atoms, 1,568 k-points): from 2 s (bands at 180 k-points) to 7 s (bands at 320 k-points) on 4 vCPUs, summing to 13 s.", "BoltzTraP2, band interpolation and Boltzmann transport, 2 runs (2 atoms, 2 bands): 7 s (448 irreducible k-points) and 8 s (180 irreducible k-points) on 4 vCPUs (Intel Xeon).", "Together these used 1.9 vCPU-minutes."]}}